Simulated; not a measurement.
{"subject": "Diffusion of Ge in place of Al, with one Al vacancy, along the (112)[1-10] symmetric tilt boundary of CuAl2 (θ phase)", "series": ["Vacancies, alone or with a guest, diffusing along the (112)[1-10] symmetric tilt boundary of CuAl2 (θ phase), in which the moving element changes", "Diffusion of Ge in place of Al, with one Al vacancy, along grain boundaries of CuAl2 (θ phase), in which the boundary changes"], "method": "Plane-wave PAW r²SCAN, at a cutoff of 450 eV, with no spin–orbit coupling, zero-point energy, tunnelling or entropy. The periodic cell has 138 sites and one defect, 9.8 Å from its images. Its size is fixed, as are the atoms at its second boundary, 12.1 Å away. The perfect crystal's cell has 96 sites, and meshes that are about as dense. A learned potential proposed the defect's forms and the hops between them, some of several atoms at once, within about 4.5 Å of the boundary. An optimiser of ours then relaxed on r²SCAN's forces the forms that might be lowest, and the forms and saddles of the lowest routes, aiming at 0.03 eV/Å, on 6 k-points and with a Gaussian smearing of 0.25 eV. Those runs had no spin. It passed by those of the host's hops that the potential, corrected by the case's DFT results, put about 0.3 eV or more under their route's top. Hops in which atoms pass from site to site in a ring round the cell, or that take an antisite about half its width from the rest of the defect, were left out. Each relaxed hop was traced from end to end, in steps that move no atom by more than about 1 Å, so a short one may have no points but its ends and its top. No frequencies were calculated. Each energy is a single point on 31 k-points, with a search for lower electronic states, extrapolated from a smearing of 0.15 eV. There the program solves a few k-points and interpolates to the rest, and the search's trials take a coarser mesh. The other methods are such single points on r²SCAN's deciding structures, on 31 k-points, scaled to their own volume of CuAl2: PBEsol (360 eV, lengths × 1.0011) and RPBE (360 eV, lengths × 1.0199). Lengths, charges and moments are r²SCAN's. A route is a chain of hops that carries Ge on without end, at least partly along the named direction, and its migration barrier is its highest point over that defect's lowest form. A guest and its vacancy or extra atom travel together, within about half the cell's width, so routes on which they part are left out. Of the host's atoms only Al was sent from site to site, so forms and routes with antisites weren't sought, though any that turned up count. They could raise or lower the barrier. Each migration barrier counts from the lowest state in its own cell, so where the boundary binds the mover it can have a higher one than the crystal and still carry more.", "known_errors": "In random cases without a gap, a second search, twice as hard and on another potential, changed the easiest direction's value by 0.03 eV on average (2% of the mean value), and by over 0.1 eV in 4 of 32, and the other direction's by 0.02 eV on average (1% of the mean value), and by over 0.1 eV in 3 of 32. In tests, mostly of metals' grain boundaries, a new search in a cell of about twice the area changed the easiest direction's value by 0.15 eV on average (8% of the mean value), and by over 0.1 eV in 7 of 12, and the other direction's by 0.13 eV on average (6% of the mean value), and by over 0.1 eV in 3 of 11. One ordered boundary or interface at 0 K isn't a real one, which is more disordered and has many routes. ", "lab_check": "Too few measurements could be compared to pass or fail our migration barriers in conducting compounds. The mean error of r²SCAN was 1.56 eV for 3 loosely measured activation energies of guests in films of TiN (205% of their size, with all of ours too high). Such measurements disagree widely, and a film may have open gaps between its grains.", "clean_boundary": {"method": "r²SCAN", "crystal": "θ phase", "disorientation_deg": 59.03, "energy_J_m2": 0.232, "excess_volume_A": 0.06, "roomiest_hole_radius_A": 2.33, "roomiest_hole_radius_in_the_bulk_A": 1.85, "repeat_in_coincidence_cells": 2, "found_by": "A search of 14,672 trials on interatomic potentials, ranked by the learned PET-MAD, varied the grains' slide, the boundary's number of atoms and its repeat, at the crystal's composition. r²SCAN relaxed the lowest candidates, and this is the lowest of those that ended soundly, or the simplest that ties with it."}, "doubts": ["At the boundary a lone Al vacancy's lowest form has antisites in r²SCAN. Those weren't sought systematically beside the guest, so the pair may be only metastable, and its values don't compare with that vacancy's."], "in_the_perfect_crystal": [{"defect": "Ge in place of Al, with one Al vacancy", "searched": {"PET-MAD": {"starts": 122, "forms": 22, "paths": 60}, "r²SCAN": {"forms": 9, "paths": 3, "further_tops_looked_at": 3}}, "forms": [{"form": "A", "Ge": {"neighbours_A": {"Cu": [2.53, 2.58, 2.58, 2.59], "Al": [2.58, 2.86, 2.93, 3.09, 3.12, 3.14, 3.14, 3.25, 3.3, 3.32]}, "next_atom_beyond_those_A": 4.14, "Voronoi_volume_A3": 16.6, "from_the_nearest_Al_site_A": 0.12, "Bader_charge_e": -0.68}, "emptiest_Al_site_before_it_was_emptied": {"neighbours_A": {"Cu": [2.56, 2.56, 2.56, 2.56], "Al": [2.7, 2.85, 2.85, 3.07, 3.07, 3.07, 3.07, 3.19, 3.19, 3.19, 3.19]}, "next_atom_beyond_those_A": 4.24, "Voronoi_volume_A3": 15.6}, "nearest_atom_to_that_site_now_A": 2.58, "Ge_to_that_A": 2.96, "over_the_lowest_form_eV": {"r²SCAN": 0.0}}, {"form": "B", "Ge": {"neighbours_A": {"Cu": [2.52, 2.52, 2.6, 2.61], "Al": [2.61, 2.91, 3.01, 3.01, 3.17, 3.18, 3.21, 3.21, 3.24, 3.24]}, "next_atom_beyond_those_A": 4.17, "Voronoi_volume_A3": 16.6, "from_the_nearest_Al_site_A": 0.11, "Bader_charge_e": -0.57}, "emptiest_Al_site_before_it_was_emptied": {"neighbours_A": {"Cu": [2.56, 2.56, 2.56, 2.56], "Al": [2.7, 2.85, 2.85, 3.07, 3.07, 3.07, 3.07, 3.19, 3.19, 3.19, 3.19]}, "next_atom_beyond_those_A": 4.24, "Voronoi_volume_A3": 15.6}, "nearest_atom_to_that_site_now_A": 2.56, "Ge_to_that_A": 2.78, "over_the_lowest_form_eV": {"r²SCAN": 0.02}}, {"form": "C", "Ge": {"neighbours_A": {"Cu": [2.52, 2.52, 2.59, 2.59], "Al": [2.61, 2.85, 2.85, 3.1, 3.1, 3.13, 3.13, 3.22, 3.25, 3.27]}, "next_atom_beyond_those_A": 4.2, "Voronoi_volume_A3": 15.9, "from_the_nearest_Al_site_A": 0.05, "Bader_charge_e": -0.7}, "emptiest_Al_site_before_it_was_emptied": {"neighbours_A": {"Cu": [2.56, 2.56, 2.56, 2.56], "Al": [2.7, 2.85, 2.85, 3.07, 3.07, 3.07, 3.07, 3.19, 3.19, 3.19, 3.19]}, "next_atom_beyond_those_A": 4.24, "Voronoi_volume_A3": 15.6}, "nearest_atom_to_that_site_now_A": 2.58, "Ge_to_that_A": 3.19, "over_the_lowest_form_eV": {"r²SCAN": 0.02}}, {"form": "D", "Ge": {"neighbours_A": {"Cu": [2.56, 2.56, 2.58, 2.58], "Al": [2.59, 2.9, 2.95, 3.04, 3.04, 3.09, 3.09, 3.18, 3.19, 3.32, 3.32]}, "next_atom_beyond_those_A": 4.14, "Voronoi_volume_A3": 15.7, "from_the_nearest_Al_site_A": 0.1, "Bader_charge_e": -0.65}, "emptiest_Al_site_before_it_was_emptied": {"neighbours_A": {"Cu": [2.56, 2.56, 2.56, 2.56], "Al": [2.7, 2.85, 2.85, 3.07, 3.07, 3.07, 3.07, 3.19, 3.19, 3.19, 3.19]}, "next_atom_beyond_those_A": 4.24, "Voronoi_volume_A3": 15.6}, "nearest_atom_to_that_site_now_A": 2.59, "Ge_to_that_A": 4.98, "over_the_lowest_form_eV": {"r²SCAN": 0.09}}, {"form": "E", "Ge": {"neighbours_A": {"Cu": [2.57, 2.57, 2.57, 2.58], "Al": [2.6, 2.89, 2.9, 3.08, 3.08, 3.09, 3.09, 3.2, 3.21, 3.31, 3.31]}, "next_atom_beyond_those_A": 4.18, "Voronoi_volume_A3": 15.8, "from_the_nearest_Al_site_A": 0.05, "Bader_charge_e": -0.64}, "emptiest_Al_site_before_it_was_emptied": {"neighbours_A": {"Cu": [2.56, 2.56, 2.56, 2.56], "Al": [2.7, 2.85, 2.85, 3.07, 3.07, 3.07, 3.07, 3.19, 3.19, 3.19, 3.19]}, "next_atom_beyond_those_A": 4.24, "Voronoi_volume_A3": 15.6}, "nearest_atom_to_that_site_now_A": 2.58, "Ge_to_that_A": 5.84, "over_the_lowest_form_eV": {"r²SCAN": 0.13}}], "main_hops": [{"hop": 1, "between_forms": ["B", "B"], "atoms_that_move_A": [["Ge", 2.71]], "Ge_at_the_top": {"neighbours_A": {"Cu": [2.31, 2.32]}, "next_atom_beyond_those_A": 2.72, "Voronoi_volume_A3": 19.2, "Bader_charge_e": -0.37}, "top_over_its_two_ends_eV": {"r²SCAN": [0.58, 0.58]}, "top_over_the_lowest_form_eV": {"r²SCAN": 0.6}}, {"hop": 2, "between_forms": ["E", "D"], "atoms_that_move_A": [["Al", 2.62]], "Al_at_the_top": {"neighbours_A": {"Cu": [2.33, 2.33]}, "next_atom_beyond_those_A": 2.77, "Voronoi_volume_A3": 18.9, "Bader_charge_e": 1.24}, "top_over_its_two_ends_eV": {"r²SCAN": [0.55, 0.59]}, "top_over_the_lowest_form_eV": {"r²SCAN": 0.68}}], "lowest_route_in_any_direction": {"hops_in_a_repeat": 10, "repeat_A": 4.8, "highest_hop": 2, "migration_barrier_eV": {"r²SCAN": 0.68, "PBEsol": 0.59, "RPBE": 0.59}}}], "at_the_boundary": [{"defect": "Ge in place of Al, with one Al vacancy", "searched": {"PET-MAD": {"starts": 732, "forms": 413, "paths": 571}, "r²SCAN": {"forms": 43, "paths": 31, "further_tops_looked_at": 18}}, "forms": [{"form": "A", "Ge": {"height_A": 1.47, "neighbours_A": {"Cu": [2.47, 2.57], "Al": [2.63, 2.88, 2.9, 2.93, 2.98]}, "next_atom_beyond_those_A": 3.17, "Voronoi_volume_A3": 18.6, "from_the_nearest_Al_site_A": 0.48}, "emptiest_Al_site_before_it_was_emptied": {"height_A": 0.22, "neighbours_A": {"Cu": [2.43, 2.46, 2.49], "Al": [2.66, 2.68, 2.82, 2.92, 2.94, 2.96, 2.99, 3.01, 3.06]}, "next_atom_beyond_those_A": 3.76, "Voronoi_volume_A3": 14.9}, "nearest_atom_to_that_site_now_A": 1.57, "Ge_to_that_A": 2.65, "host_atoms_well_off_their_sites": 1, "over_the_lowest_form_eV": {"r²SCAN": 0.0}}, {"form": "B", "Ge": {"height_A": 4.12, "neighbours_A": {"Cu": [2.52, 2.58, 2.69, 2.81], "Al": [2.58, 2.7, 2.83, 3.01, 3.02, 3.09, 3.24, 3.3, 3.31, 3.31]}, "next_atom_beyond_those_A": 3.72, "Voronoi_volume_A3": 16.4, "from_the_nearest_Al_site_A": 0.06}, "emptiest_Al_site_before_it_was_emptied": {"height_A": 1.32, "neighbours_A": {"Cu": [2.51, 2.52, 2.56, 3.12], "Al": [2.72, 2.83, 2.91, 2.96, 3.01, 3.09, 3.09, 3.13]}, "next_atom_beyond_those_A": 3.21, "Voronoi_volume_A3": 16.2}, "nearest_atom_to_that_site_now_A": 0.74, "Ge_to_that_A": 3.05, "host_atoms_well_off_their_sites": 2, "over_the_lowest_form_eV": {"r²SCAN": 0.03}}, {"form": "C", "Ge": {"height_A": 0.37, "neighbours_A": {"Cu": [2.46, 2.58, 2.6, 2.63], "Al": [2.69, 2.7, 2.74, 2.89, 2.9]}, "next_atom_beyond_those_A": 3.37, "Voronoi_volume_A3": 16.7, "from_the_nearest_Al_site_A": 0.19}, "antisites": ["Cu on Al, 2.5 Å from the empty site"], "element_of_the_empty_site": "Cu", "emptiest_Al_site_before_it_was_emptied": {"height_A": 0.22, "neighbours_A": {"Cu": [2.43, 2.46, 2.49], "Al": [2.66, 2.68, 2.82, 2.92, 2.94, 2.96, 2.99, 3.01, 3.06]}, "next_atom_beyond_those_A": 3.76, "Voronoi_volume_A3": 14.9}, "nearest_atom_to_that_site_now_A": 0.09, "Ge_to_that_A": 5.34, "host_atoms_well_off_their_sites": 1, "over_the_lowest_form_eV": {"r²SCAN": 0.03}}, {"form": "D", "Ge": {"height_A": 1.94, "neighbours_A": {"Cu": [2.46, 2.57, 2.69, 3.12], "Al": [2.62, 2.62, 2.85, 3.09, 3.12]}, "next_atom_beyond_those_A": 3.21, "Voronoi_volume_A3": 17.5, "from_the_nearest_Al_site_A": 0.18}, "emptiest_Al_site_before_it_was_emptied": {"height_A": 0.68, "neighbours_A": {"Cu": [2.44, 2.46, 2.56, 2.62, 2.66], "Al": [2.67, 2.74, 2.75, 2.76, 2.82, 3.07]}, "next_atom_beyond_those_A": 3.5, "Voronoi_volume_A3": 14.5}, "nearest_atom_to_that_site_now_A": 1.5, "Ge_to_that_A": 2.49, "host_atoms_well_off_their_sites": 1, "over_the_lowest_form_eV": {"r²SCAN": 0.05}}, {"form": "E", "Ge": {"height_A": 1.51, "neighbours_A": {"Cu": [2.45, 2.47, 2.7], "Al": [2.69, 2.7, 2.93, 2.95, 2.95]}, "next_atom_beyond_those_A": 3.2, "Voronoi_volume_A3": 16.9, "from_the_nearest_Al_site_A": 0.22}, "emptiest_Al_site_before_it_was_emptied": {"height_A": 0.22, "neighbours_A": {"Cu": [2.43, 2.46, 2.49], "Al": [2.66, 2.68, 2.82, 2.92, 2.94, 2.96, 2.99, 3.01, 3.06]}, "next_atom_beyond_those_A": 3.76, "Voronoi_volume_A3": 14.9}, "nearest_atom_to_that_site_now_A": 1.64, "Ge_to_that_A": 3.14, "host_atoms_well_off_their_sites": 1, "over_the_lowest_form_eV": {"r²SCAN": 0.16}}, {"form": "F", "Ge": {"height_A": 1.75, "neighbours_A": {"Cu": [2.38, 2.5, 2.51, 2.6], "Al": [2.54, 2.66, 2.72, 2.99, 3.13]}, "next_atom_beyond_those_A": 3.63, "Voronoi_volume_A3": 16.3, "from_the_nearest_Al_site_A": 0.91}, "emptiest_Al_site_before_it_was_emptied": {"height_A": 0.2, "neighbours_A": {"Cu": [2.45, 2.46, 2.54], "Al": [2.72, 2.76, 2.81, 2.84, 2.84, 2.87, 2.9, 3.06]}, "next_atom_beyond_those_A": 3.19, "Voronoi_volume_A3": 14.9}, "nearest_atom_to_that_site_now_A": 2.12, "Ge_to_that_A": 2.12, "over_the_lowest_form_eV": {"r²SCAN": 0.33}}, {"form": "G", "Ge": {"height_A": 1.6, "neighbours_A": {"Cu": [2.48, 2.53, 2.57], "Al": [2.71, 2.71, 2.86, 2.89, 2.99, 3.05, 3.12]}, "next_atom_beyond_those_A": 3.26, "Voronoi_volume_A3": 16.6, "from_the_nearest_Al_site_A": 0.3}, "emptiest_Al_site_before_it_was_emptied": {"height_A": 0.87, "neighbours_A": {"Cu": [2.53, 2.63, 2.69, 2.94, 3.1], "Al": [2.74, 2.81, 2.82, 2.86, 2.99, 3.01, 3.14, 3.18]}, "next_atom_beyond_those_A": 3.28, "Voronoi_volume_A3": 16.0}, "nearest_atom_to_that_site_now_A": 2.55, "Ge_to_that_A": 3.2, "over_the_lowest_form_eV": {"r²SCAN": 0.36}}, {"form": "H", "Ge": {"height_A": 0.41, "neighbours_A": {"Cu": [2.45, 2.5, 2.52], "Al": [2.56, 2.6]}, "next_atom_beyond_those_A": 2.9, "Voronoi_volume_A3": 16.4, "from_the_nearest_Al_site_A": 0.29}, "emptiest_Al_site_before_it_was_emptied": {"height_A": 1.32, "neighbours_A": {"Cu": [2.51, 2.52, 2.56, 3.12], "Al": [2.72, 2.83, 2.91, 2.96, 3.01, 3.09, 3.09, 3.13]}, "next_atom_beyond_those_A": 3.21, "Voronoi_volume_A3": 16.2}, "nearest_atom_to_that_site_now_A": 2.23, "Ge_to_that_A": 2.81, "over_the_lowest_form_eV": {"r²SCAN": 0.55}}, {"form": "I", "Ge": {"height_A": 2.25, "neighbours_A": {"Cu": [2.41, 2.46, 2.49, 2.73], "Al": [2.71, 2.71, 2.72, 2.84, 2.86, 2.93]}, "next_atom_beyond_those_A": 3.27, "Voronoi_volume_A3": 14.7, "from_the_nearest_Al_site_A": 0.11}, "emptiest_Al_site_before_it_was_emptied": {"height_A": 0.87, "neighbours_A": {"Cu": [2.53, 2.63, 2.69, 2.94, 3.1], "Al": [2.74, 2.81, 2.82, 2.86, 2.99, 3.01, 3.14, 3.18]}, "next_atom_beyond_those_A": 3.28, "Voronoi_volume_A3": 16.0}, "nearest_atom_to_that_site_now_A": 2.57, "Ge_to_that_A": 3.45, "over_the_lowest_form_eV": {"r²SCAN": 0.57}}, {"form": "J", "Ge": {"height_A": 2.06, "neighbours_A": {"Cu": [2.49, 2.57, 2.66], "Al": [2.58, 2.59, 2.85, 2.98, 3.08, 3.14]}, "next_atom_beyond_those_A": 3.26, "Voronoi_volume_A3": 17.2, "from_the_nearest_Al_site_A": 0.14}, "emptiest_Al_site_before_it_was_emptied": {"height_A": 0.24, "neighbours_A": {"Cu": [2.45, 2.46, 2.65, 2.66, 2.87], "Al": [2.61, 2.61, 2.72, 2.9, 3.06, 3.06]}, "next_atom_beyond_those_A": 3.51, "Voronoi_volume_A3": 15.3}, "nearest_atom_to_that_site_now_A": 2.09, "Ge_to_that_A": 2.79, "host_atoms_well_off_their_sites": 2, "over_the_lowest_form_eV": {"r²SCAN": 0.98}}], "main_hops": [{"hop": 1, "between_forms": ["H", "E"], "atoms_that_move_A": [["Ge", 2.99], ["Cu", 0.83]], "Ge_at_the_top": {"height_A": 0.69, "neighbours_A": {"Cu": [2.35, 2.42, 2.55, 2.58, 2.78], "Al": [2.49, 2.67]}, "next_atom_beyond_those_A": 3.26, "Voronoi_volume_A3": 16.6}, "top_over_its_two_ends_eV": {"r²SCAN": [0.36, 0.75]}, "top_over_the_lowest_form_eV": {"r²SCAN": 0.91}}, {"hop": 2, "between_forms": ["one that isn't listed", "one that isn't listed"], "atoms_that_move_A": [["Al", 2.53]], "Al_at_the_top": {"height_A": 1.78, "neighbours_A": {"Cu": [2.36, 2.39]}, "next_atom_beyond_those_A": 2.68, "Voronoi_volume_A3": 18.6}, "top_over_the_lowest_form_eV": {"r²SCAN": 0.91}}, {"hop": 3, "between_forms": ["H", "one that isn't listed"], "atoms_that_move_A": [["Al", 3.0]], "Al_at_the_top": {"height_A": 0.03, "neighbours_A": {"Cu": [2.42, 2.44], "Al": [2.65, 2.75, 2.84], "Ge": [2.75]}, "next_atom_beyond_those_A": 3.04, "Voronoi_volume_A3": 19.5}, "top_over_the_lowest_form_eV": {"r²SCAN": 0.93}}, {"hop": 4, "between_forms": ["one that isn't listed", "one that isn't listed"], "atoms_that_move_A": [["Al", 2.58], ["Cu", 1.34]], "Al_at_the_top": {"height_A": 0.36, "neighbours_A": {"Cu": [2.39, 2.71, 2.95], "Al": [2.58, 2.61, 2.75, 2.91]}, "next_atom_beyond_those_A": 3.42, "Voronoi_volume_A3": 18.9}, "top_over_the_lowest_form_eV": {"r²SCAN": 0.98}}, {"hop": 5, "between_forms": ["G", "E"], "atoms_that_move_A": [["Al", 3.14], ["Cu", 0.97]], "Al_at_the_top": {"height_A": 0.13, "neighbours_A": {"Cu": [2.32, 2.32, 2.46], "Al": [2.65, 2.92], "Ge": [2.85]}, "next_atom_beyond_those_A": 3.21, "Voronoi_volume_A3": 18.9}, "top_over_its_two_ends_eV": {"r²SCAN": [0.64, 0.83]}, "top_over_the_lowest_form_eV": {"r²SCAN": 0.99}}, {"hop": 6, "between_forms": ["I", "F"], "atoms_that_move_A": [["Al", 2.81], ["Ge", 1.02]], "Ge_at_the_top": {"height_A": 2.1, "neighbours_A": {"Cu": [2.42, 2.46, 2.53, 2.63], "Al": [2.67, 2.77, 2.81, 3.01, 3.01, 3.02]}, "next_atom_beyond_those_A": 3.14, "Voronoi_volume_A3": 15.1}, "top_over_its_two_ends_eV": {"r²SCAN": [0.55, 0.79]}, "top_over_the_lowest_form_eV": {"r²SCAN": 1.12}}, {"hop": 7, "between_forms": ["J", "D"], "atoms_that_move_A": [["Al", 2.45]], "Al_at_the_top": {"height_A": 0.19, "neighbours_A": {"Ge": [2.47], "Cu": [2.5], "Al": [2.53, 2.6, 2.65, 2.79]}, "next_atom_beyond_those_A": 3.24, "Voronoi_volume_A3": 18.2}, "top_over_its_two_ends_eV": {"r²SCAN": [0.17, 1.1]}, "top_over_the_lowest_form_eV": {"r²SCAN": 1.15}}], "lowest_route_along_[1-10]": {"hops_in_a_repeat": 23, "repeat_A": {"[1-10]": 8.49, "[11-1]": 4.88}, "highest_hop": 7, "migration_barrier_eV": {"r²SCAN": 1.15, "PBEsol": 1.09, "RPBE": 0.97}}, "lowest_route_along_[11-1]": {"hops_in_a_repeat": 20, "repeat_A": {"[1-10]": 0.0, "[11-1]": 9.75}, "highest_hop": 5, "migration_barrier_eV": {"r²SCAN": 0.99, "PBEsol": 0.97, "RPBE": 0.93}}}], "result": {"in the perfect crystal": {"migration_barrier_eV": {"r²SCAN": 0.68, "PBEsol": 0.59, "RPBE": 0.59}}, "along [1-10]": {"migration_barrier_eV": {"r²SCAN": 1.15, "PBEsol": 1.09, "RPBE": 0.97}}, "along [11-1]": {"migration_barrier_eV": {"r²SCAN": 0.99, "PBEsol": 0.97, "RPBE": 0.93}}, "easiest_top_over_the_lowest_state_in_the_perfect_crystal_eV": {"r²SCAN": 0.14, "PBEsol": 0.06, "RPBE": 0.11}, "easiest_direction_less_the_perfect_crystal_eV": {"r²SCAN": 0.31, "PBEsol": 0.38, "RPBE": 0.34}, "with_the_segregation_energy_counted": {"about": "That difference plus the segregation energy is the change in the activation energy of the flux that this defect carries, while it's dilute and in equilibrium with the perfect crystal. A strongly bound one soon fills its sites, and then gains less. Another defect may carry more.", "easiest_direction_less_the_perfect_crystal_eV": {"r²SCAN": -0.55, "PBEsol": -0.53, "RPBE": -0.47}, "agreement": "The methods agree on the sign. In r²SCAN, PBEsol and RPBE that flux has a lower activation energy along the boundary. They span 0.08 eV, or 15% of the largest."}, "log10_rates": {"about": "The common logarithm of (kT/h) exp(−E/kT), per second, with that migration barrier as E. The prefactor is assumed, and entropies and correlation are left out, so it may be off by a few powers of ten. It's for a defect that is already there.", "at_100_C": {"easiest direction": {"r²SCAN": -0.5, "PBEsol": -0.2, "RPBE": 0.3, "spread": 0.8}, "perfect crystal": {"r²SCAN": 3.7, "PBEsol": 4.9, "RPBE": 4.9, "spread": 1.2}}, "at_400_C": {"easiest direction": {"r²SCAN": 5.7, "PBEsol": 5.9, "RPBE": 6.2, "spread": 0.5}, "perfect crystal": {"r²SCAN": 8.1, "PBEsol": 8.7, "RPBE": 8.7, "spread": 0.6}}}}, "structures": {"of": "Ge in place of Al, with one Al vacancy, at the boundary, relaxed in r²SCAN", "cell_A": [[8.4873, 4.8752, 0.0], [0.0, 9.7504, 0.0], [0.0, 0.0, 24.1337]], "boundary_at_z_A": 12.07, "symbols": "Cu Cu Cu Cu Cu Cu Cu Cu Cu Cu Cu Al Al Al Al Al Al Al Al Al Al Al Al Al Al Al Cu Cu Cu Cu Cu Cu Cu Cu Cu Cu Cu Cu Cu Cu Cu Cu Cu Cu Cu Cu Cu Cu Cu Cu Cu Cu Cu Cu Cu Cu Cu Cu Cu Cu Cu Al Al Al Al Al Al Al Al Al Al Al Al Al Al Al Al Al Al Al Al Al Al Al Al Al Al Al Al Al Al Al Al Al Al Al Al Al Al Al Al Al Al Al Al Al Al Al Al Al Al Al Al Al Al Al Al Al Al Al Al Al Al Al Al Al Al Al Al Al Al Al Al Al Al Al Ge", "lowest_form_A": [[2.21, 10.49, 0.03], [5.4, 8.66, 0.21], [7.33, 7.24, 1.54], [7.44, 12.09, 1.56], [3.24, 7.19, 1.64], [3.24, 2.31, 1.65], [5.28, 12.27, 22.18], [5.28, 7.36, 22.19], [1.08, 7.25, 22.24], [1.07, 2.35, 22.29], [2.49, 5.52, 24.07], [5.26, 6.21, 0.24], [5.37, 11.35, 0.3], [1.02, 3.48, 0.87], [1.04, 8.43, 1.06], [6.68, 4.68, 1.79], [3.84, 9.62, 1.83], [6.82, 9.65, 1.85], [3.94, 4.65, 1.85], [4.6, 9.84, 22.17], [7.44, 8.48, 22.81], [7.35, 13.24, 23.09], [3.24, 3.05, 23.46], [3.14, 7.98, 23.46], [8.26, 5.86, 23.91], [8.46, 10.73, 23.94], [7.45, 6.04, 3.75], [7.49, 10.93, 3.8], [3.22, 6.01, 3.81], [3.22, 10.9, 3.83], [7.47, 4.84, 5.86], [7.47, 9.72, 5.88], [3.23, 9.7, 5.9], [3.21, 4.82, 5.9], [7.46, 13.42, 7.97], [7.49, 8.5, 7.96], [3.21, 8.51, 7.99], [3.22, 3.64, 7.99], [3.24, 2.4, 10.14], [3.15, 7.29, 10.11], [7.45, 7.3, 10.16], [7.48, 12.21, 10.1], [5.91, 9.23, 12.02], [7.22, 3.62, 12.27], [3.23, 6.01, 12.42], [1.04, 7.47, 13.52], [1.03, 2.57, 13.67], [5.2, 7.42, 13.64], [5.27, 12.29, 13.72], [1.06, 8.58, 15.82], [1.0, 3.72, 15.86], [5.24, 8.57, 15.86], [5.23, 3.77, 15.84], [1.01, 9.78, 17.93], [1.0, 4.91, 17.93], [5.25, 4.92, 17.96], [5.24, 9.81, 17.95], [1.01, 1.24, 20.02], [1.0, 6.11, 20.01], [5.26, 6.14, 20.05], [5.25, 11.0, 20.06], [1.12, 5.88, 2.4], [1.08, 1.11, 2.41], [5.34, 12.13, 3.08], [5.32, 7.3, 3.09], [8.25, 13.33, 3.78], [8.24, 8.43, 3.79], [2.42, 3.54, 3.83], [2.44, 8.41, 3.83], [5.34, 4.74, 4.47], [5.35, 9.62, 4.47], [1.09, 1.23, 5.23], [1.11, 6.11, 5.23], [6.7, 7.28, 5.87], [6.71, 12.16, 5.88], [3.98, 7.26, 5.9], [4.0, 2.39, 5.9], [1.1, 8.46, 6.56], [1.1, 3.56, 6.55], [5.34, 4.91, 7.3], [5.35, 9.78, 7.31], [8.28, 11.01, 7.93], [8.21, 6.09, 7.98], [2.47, 10.97, 7.98], [2.46, 6.09, 7.98], [5.35, 7.25, 8.57], [5.35, 12.14, 8.61], [1.08, 8.58, 9.4], [1.11, 3.8, 9.38], [6.8, 9.85, 9.86], [6.66, 4.83, 10.08], [4.03, 9.72, 10.01], [3.86, 4.85, 10.11], [1.04, 6.27, 11.06], [5.36, 11.74, 11.37], [5.3, 6.84, 11.28], [-0.03, 3.9, 11.88], [3.16, 8.46, 12.27], [3.13, 3.34, 12.41], [7.41, 11.02, 13.18], [7.64, 6.13, 12.66], [1.67, 9.96, 13.78], [5.19, 4.94, 13.47], [1.56, 5.02, 13.84], [4.48, 9.97, 13.95], [7.33, 8.54, 14.45], [7.44, 13.59, 14.63], [3.13, 2.48, 15.15], [3.11, 7.3, 15.07], [0.22, 1.31, 15.86], [0.23, 6.21, 15.87], [6.04, 11.08, 15.89], [6.0, 6.18, 15.83], [3.12, 9.87, 16.51], [3.12, 5.03, 16.52], [7.38, 13.4, 17.33], [7.36, 8.53, 17.28], [1.78, 7.35, 17.93], [1.78, 2.47, 17.94], [4.49, 7.36, 17.95], [4.49, 12.25, 17.95], [7.38, 6.19, 18.58], [7.37, 11.05, 18.59], [3.13, 9.72, 19.35], [3.13, 4.85, 19.36], [0.2, 3.61, 19.99], [0.22, 8.49, 20.0], [6.03, 3.67, 20.05], [6.02, 8.56, 20.05], [3.13, 7.38, 20.68], [3.13, 2.5, 20.69], [7.38, 5.94, 21.38], [7.39, 10.93, 21.4], [1.72, 4.75, 21.91], [1.76, 9.66, 21.92], [4.55, 4.93, 22.08], [1.15, 1.17, 10.59]], "top_of_the_easiest_route_A": [[2.21, 10.49, 0.03], [5.4, 8.66, 0.21], [7.33, 7.24, 1.54], [7.44, 12.09, 1.56], [3.24, 7.19, 1.64], [3.24, 2.31, 1.65], [5.28, 12.27, 22.18], [5.28, 7.36, 22.19], [1.08, 7.25, 22.24], [1.07, 2.35, 22.29], [2.49, 5.52, 24.07], [5.26, 6.21, 0.24], [5.37, 11.35, 0.3], [1.02, 3.48, 0.87], [1.04, 8.43, 1.06], [6.68, 4.68, 1.79], [3.84, 9.62, 1.83], [6.82, 9.65, 1.85], [3.94, 4.65, 1.85], [4.6, 9.84, 22.17], [7.44, 8.48, 22.81], [7.35, 13.24, 23.09], [3.24, 3.05, 23.46], [3.14, 7.98, 23.46], [8.26, 5.86, 23.91], [8.46, 10.73, 23.94], [7.45, 6.03, 3.74], [7.49, 10.92, 3.79], [3.22, 6.0, 3.81], [3.22, 10.88, 3.83], [7.48, 4.82, 5.84], [7.46, 9.69, 5.85], [3.22, 9.67, 5.9], [3.24, 4.78, 5.89], [7.48, 13.42, 7.94], [7.48, 8.47, 7.92], [3.2, 8.46, 8.01], [3.24, 3.6, 8.0], [3.24, 2.34, 10.13], [3.19, 7.23, 10.12], [7.4, 7.4, 10.18], [7.42, 12.15, 9.98], [5.93, 9.06, 11.93], [6.12, 4.26, 12.17], [2.94, 5.86, 12.14], [1.24, 7.43, 13.78], [1.02, 2.51, 13.57], [5.27, 7.48, 13.75], [5.22, 12.37, 13.74], [1.05, 8.62, 15.87], [0.98, 3.69, 15.85], [5.28, 8.68, 15.9], [5.26, 3.75, 15.91], [1.02, 9.81, 17.94], [1.02, 4.92, 17.93], [5.25, 4.95, 17.98], [5.27, 9.84, 17.99], [1.01, 1.25, 20.02], [1.0, 6.12, 20.02], [5.26, 6.16, 20.05], [5.27, 11.02, 20.08], [1.13, 5.88, 2.39], [1.08, 1.11, 2.4], [5.34, 12.12, 3.07], [5.32, 7.28, 3.08], [8.26, 13.32, 3.77], [8.25, 8.42, 3.78], [2.42, 3.53, 3.82], [2.44, 8.4, 3.83], [5.35, 4.73, 4.45], [5.34, 9.6, 4.45], [1.1, 1.21, 5.21], [1.11, 6.08, 5.22], [6.7, 7.26, 5.85], [6.69, 12.16, 5.85], [4.0, 7.24, 5.9], [3.99, 2.36, 5.9], [1.1, 8.43, 6.56], [1.11, 3.56, 6.52], [5.36, 4.89, 7.29], [5.33, 9.72, 7.27], [8.27, 10.97, 7.84], [8.26, 6.11, 7.91], [2.46, 10.93, 7.98], [2.51, 6.03, 7.96], [5.34, 7.2, 8.64], [5.34, 12.08, 8.57], [1.1, 8.78, 9.45], [1.1, 3.53, 9.3], [6.61, 9.81, 9.74], [7.05, 4.94, 10.06], [3.85, 9.68, 10.1], [4.08, 4.71, 10.06], [1.11, 1.36, 11.13], [5.37, 11.56, 11.44], [5.33, 6.62, 11.43], [-0.45, 7.6, 12.2], [-0.04, 4.01, 11.87], [3.21, 8.31, 12.38], [3.13, 3.27, 12.36], [7.4, 6.19, 13.21], [1.79, 9.93, 13.85], [4.49, 5.09, 13.96], [1.62, 4.99, 13.92], [4.6, 10.01, 13.86], [7.35, 8.83, 14.41], [7.4, 13.53, 14.54], [3.11, 2.52, 15.11], [3.21, 7.38, 15.26], [0.24, 1.31, 15.85], [0.24, 6.22, 15.87], [6.06, 11.13, 15.9], [6.04, 6.25, 15.91], [3.15, 9.94, 16.54], [3.12, 5.0, 16.54], [7.39, 13.44, 17.32], [7.38, 8.55, 17.28], [1.78, 7.36, 17.96], [1.79, 2.48, 17.94], [4.5, 7.4, 17.97], [4.49, 12.27, 17.98], [7.38, 6.21, 18.6], [7.39, 11.07, 18.59], [3.14, 9.74, 19.37], [3.13, 4.85, 19.37], [0.2, 3.62, 19.99], [0.21, 8.51, 20.01], [6.04, 3.69, 20.06], [6.03, 8.57, 20.07], [3.13, 7.4, 20.68], [3.13, 2.51, 20.7], [7.38, 5.94, 21.38], [7.4, 10.92, 21.4], [1.73, 4.75, 21.91], [1.76, 9.66, 21.93], [4.54, 4.93, 22.08], [1.04, 5.99, 10.37]]}, "run_times": ["search for forms and paths on the learned potential PET-MAD (137 atoms): 5,954 s on 16 vCPUs (AMD EPYC).", "r²SCAN relaxations of forms, paths and saddles in the DFT code, 21 runs (137 atoms): 12 to 138 s each on one H100.", "force constants on the learned potential PET-MAD, from which DFT's optimiser starts, 17 runs (137 atoms): 36 to 288 s each on 8 vCPUs (AMD EPYC, Intel Xeon).", "search for forms and paths on the learned potential PET-MAD, 16 runs (95 to 137 atoms): 2 to 748 s each on 8 vCPUs (AMD EPYC, Intel Xeon).", "r²SCAN single point, with a search for lower electronic states, in the DFT code, 17 runs (137 atoms): 29 to 38 s each on one H100.", "PBEsol stresses of the perfect crystal, for its lattice, in the DFT code (6 atoms): 51 s on 16 vCPUs (AMD EPYC).", "PBEsol single point, with a search for lower electronic states, in the DFT code, 6 runs (137 atoms): 15 to 26 s each on one H100.", "RPBE stresses of the perfect crystal, for its lattice, in the DFT code (6 atoms): 49 s on 16 vCPUs (AMD EPYC).", "RPBE single point, with a search for lower electronic states, in the DFT code, 7 runs (137 to 138 atoms): 16 to 23 s each on one H100.", "r²SCAN single point, with a search for lower electronic states, in the DFT code (138 atoms): 25 s on one H200.", "PBEsol single point, with a search for lower electronic states, in the DFT code (138 atoms): 15 s on one H200.", "r²SCAN relaxations of forms, paths and saddles in the DFT code, 10 runs (95 atoms): 79 to 453 s each on 8 vCPUs (AMD EPYC 9755).", "r²SCAN single point, with a search for lower electronic states, in the DFT code, 8 runs (95 to 96 atoms): 247 to 535 s each on 8 vCPUs (AMD EPYC, AMD EPYC 9755).", "PBEsol single point, with a search for lower electronic states, in the DFT code, 4 runs (95 to 96 atoms): 120 to 143 s each on 8 vCPUs (AMD EPYC, AMD EPYC 9755).", "RPBE single point, with a search for lower electronic states, in the DFT code, 4 runs (95 to 96 atoms): 129 to 203 s each on 8 vCPUs (AMD EPYC, AMD EPYC 9755)."]}